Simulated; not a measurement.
{"formula": "TaWMn4", "space_group": "F-43m", "property": "electric field gradients and quadrupole couplings", "method": {"name": "r²SCAN", "program": "dft", "known_error": "In our tests on 74 crystals, none a known magnet or with a U, 83 quadrupole couplings lay typically 10% from the measured ones, but small ones can be far off, and in four salts with nearly degenerate d orbitals Fe's Mössbauer splittings were mostly 1.6 to 3 times too large."}, "notes": ["The gradients are for atoms at rest. Vzz is the tensor's principal value of largest size. A coupling is the size of eQVzz/h, for the isotope's tabulated quadrupole moment Q (Stone, IAEA, INDC(NDS)-0833, 2021).", "Spin–orbit coupling is left out, which can move the gradients at and beside Ta and W. In our tests it moved some heavy elements' by next to nothing, and Bi's in Bi₂Se₃ by over half.", "We haven't compared a gradient at W with measurement, so the known error doesn't cover it.", "The remaining notes are on the crystal's structure and ground state.", "r²SCAN can give a metal moments that are too large, or that the real one lacks, and can choose the wrong order."], "caution": "Some of these results are doubtful; see the notes after them.", "values": {"sites": {"Ta": {"Vzz_1e21_V_per_m2": -0.3, "asymmetry": 0.0, "isotope": "181Ta", "quadrupole_coupling_size_MHz": 22.8, "highest_NQR_line_MHz": 4.89}, "W": {"Vzz_1e21_V_per_m2": 4.05, "asymmetry": 0.0}, "Mn": {"Vzz_1e21_V_per_m2": -1.56, "asymmetry": 0.44, "isotope": "55Mn", "quadrupole_coupling_size_MHz": 12.5, "highest_NQR_line_MHz": 3.61}}}, "structure": {"cell": {"a": 6.825}, "sites": [["Ta", "4a", 0, 0, 0], ["W", "4c", 0.25, 0.25, 0.25], ["Mn", "16e", 0.6254, 0.6254, 0.6254]], "relaxed_in": "r²SCAN", "starting_structure": "a calculated one from the Alexandria database"}, "ground_state": {"method": "r²SCAN", "program": "dft", "energy_above_hull_meV_per_atom": 103, "magnetic_order": "antiferromagnetic"}, "notes_on_the_results": {"notes": ["By Löwdin's projections, Mn's d orbitals hold 5.85 electrons, and dxy + dx²−y² − (dxz + dyz)/2 − dz² is −0.06, with z along the axis of Vzz. These counts move charge from anions to cations, so they compare only between sites with like neighbours, and to about 0.03 electron. A positive imbalance makes Vzz more positive, but uneven p orbitals, which aren't counted, often outweigh it.", "At Ta and W, a coarser mesh of k-points may change the gradient by up to a quarter, or by 0.04 × 10²¹ V/m² where it is small.", "The gradients are those of the magnetic state, whose order, uneven filling of the orbitals or slight distortion can give a site a gradient or an asymmetry that the structure's symmetry forbids. Where it makes a site's atoms differ, the largest is given. Vzz runs from −1.56 to −0.20 at Mn. An NQR line leaves out the hyperfine field of that order, which would split it.", "The remaining notes are on the crystal's structure and ground state.", "Another structure of this formula, one built by analogy with a form of TaWFe₄, in space group P-3m1, lies 45 meV per atom below the crystal.", "In its magnetic order, a distortion strains the crystal by up to 1.4% and shifts atoms by up to 0.06 Å, which is averaged out in the structure that is given."]}, "run_times": {"this_property": ["r²SCAN single point with electric field gradients, 2 runs (12 atoms, spin-polarised): 20 s (675 k-points) and 70 s (1,323 k-points) on 16 vCPUs.", "r²SCAN single point (12 atoms, 500 k-points, spin-polarised): 18 s on 16 vCPUs (AMD EPYC).", "Together these used 29 vCPU-minutes."]}}